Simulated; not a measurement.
{"formula": "TaMoC", "space_group": "C2/m", "property": "Bader charges", "method": {"name": "r²SCAN, with Bader's analysis of the density", "program": "our DFT code", "known_error": "In our tests on over 100 crystals, our DFT code's and VASP's mean charges of an element differed by 0.01 e in the median, and by about 0.3 e at most, in perchlorates, where our DFT code's match a calculation with all the electrons."}, "notes": ["A Bader charge is not an oxidation state: in a salt it's usually smaller, and in an alloy it also counts how the atoms share the space.", "Our own script averages the atoms' charges, and gives any maximum of the density on a bond between two like atoms of a non-metal or metalloid to those atoms.", "Electrons between the atoms, as in an electride, count as an atom's unless the density has a maximum there.", "The values leave out spin–orbit coupling."], "caution": "The crystal's structure or ground state is in some doubt; see the notes after the results.", "values": {"mean_charges_e": {"Ta": 1.21, "Mo": 0.55, "C": -1.75}, "mean_basin_volumes_Å3": {"Ta": 14.2, "Mo": 15.2, "C": 10.0}}, "structure": {"cell": {"a": 10.866, "b": 3.084, "c": 5.364, "beta": 118.59}, "sites": [["Ta", "4i", 0.1188, 0, 0.2951], ["Mo", "4i", 0.3681, 0, 0.1965], ["C", "4i", 0.2516, 0, 0.7461]], "relaxed_in": "r²SCAN", "starting_structure": "a calculated one from the Alexandria database"}, "ground_state": {"method": "r²SCAN", "program": "our DFT code", "energy_above_hull_meV_per_atom": 54, "magnetic_order": "none"}, "notes_on_the_results": {"notes": ["The remaining notes are on the crystal's structure and ground state.", "Another structure of this formula, one built by analogy with a form of TaMoN, in space group P4/nmm, lies 50 meV per atom below the crystal."]}, "run_times": {"this_property": ["Our DFT code, r²SCAN single point with Bader charges (6 atoms, 1,152 k-points): 36 s on 4 vCPUs (AMD EPYC)."]}}